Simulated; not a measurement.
{"formula": "Y4Ni3Au", "space_group": "Pmm2", "property": "optical response and colour of a metal", "method": {"name": "r²SCAN", "program": "dft", "known_error": "In our tests on 21 metals, its reflectance near 633 nm missed the measured one by 4 percentage points in the median, but by 19 to 28 in copper, TiN and AuAl₂, and in an earlier test by 38 in VN."}, "notes": ["The spectrum is that of independent particles, without local fields or spin–orbit coupling. The free electrons' damping isn't calculated, but taken as 0.1 eV. The transitions between bands are smeared by 0.1 eV, and their lifetimes, which would smooth peaks and dips, are left out.", "A reflectance is a flat surface's at normal incidence, and the colour is that of its mirror reflection in daylight. They and ε are means over polarisations. The film is free-standing and has that mean ε, and the sunlight is AM1.5G. The sphere is far smaller than the wavelength, and a value for a range is a mean over photon energy.", "The lowest plasmon is taken as the first energy at which ε₁ rises through zero with an ε₂ under 2, or under 5 if that zero is sharp. The strongest peak of energy loss can lie far higher. Over 8 eV ε₁ often grazes zero, so the plasmon can be many eV wide, and another zero could have counted. Its energy hasn't been tested against measurement."], "values": {"unscreened_plasma_energy_of_free_electrons_eV": 3.99, "least_unscreened_plasma_energy_over_polarisations_eV": 2.47, "polarisation_of_plasmon_and_onset": "along b", "lowest_plasmon_eV": 12.39, "interband_onset_eV": null, "reflectance_percent": {"450 nm": 53, "550 nm": 57, "633 nm": 56, "650 nm": 56}, "permittivity_at_633_nm": {"ε1": -3.4, "ε2": 18}, "interband_ε2": {"0.5 eV": 50, "0.75 eV": 44, "1 eV": 33, "1.25 eV": 30, "1.5 eV": 24, "2 eV": 18, "3 eV": 10, "5 eV": 4.6}, "plasmonic_quality_−ε1/ε2_at_633_nm": 0.19, "colour_CIELAB": {"L*": 80, "a*": -1, "b*": 3, "C*": 3}, "sunlight_absorbed_by_an_opaque_piece_percent": 39, "daylight_through_a_10_nm_film_percent": 27, "width_of_hyperbolic_range_eV": 0.0, "absorption_of_a_small_sphere_in_water_um2_per_um3": {"400 to 700 nm": 20, "700 to 1350 nm": 5.5}, "mean_interband_ε2_from_800_to_2500_nm": 36}, "structure": {"cell": {"a": 3.783, "b": 4.343, "c": 10.244}, "sites": [["Y", "1a", 0, 0, 0], ["Y", "1b", 0, 0.5, 0.2945], ["Y", "1c", 0.5, 0, 0.5067], ["Y", "1d", 0.5, 0.5, 0.7728], ["Ni", "1a", 0, 0, 0.7115], ["Ni", "1b", 0, 0.5, 0.5747], ["Ni", "1c", 0.5, 0, 0.2257], ["Au", "1d", 0.5, 0.5, 0.0683]], "relaxed_in": "r²SCAN", "starting_structure": "a calculated one from the Alexandria database"}, "ground_state": {"method": "r²SCAN", "program": "dft", "energy_above_hull_meV_per_atom": 19, "magnetic_order": "none"}, "notes_on_the_results": {"notes": ["The free electrons' plasma energy is 3.99 eV (4.3 along a, 4.8 along b and 2.5 along c). The plasmon is given for light polarised along b, where the crystal conducts best. That polarisation's ε₁ first rises through zero at 4.28 eV, but with an ε₂ of 5.0 that is too damped to count as a plasmon. With such a loss a zero counts only if its width is under a fifth of its energy, and this one's width is 1.85 eV. The lowest zero that is sharp, or has little loss, is the plasmon at 12.39 eV.", "For light polarised along b, the ε₂ of the transitions between bands is already over 1 at 0.3 eV, the lowest energy that is looked at, so no onset is given. A clear window, in which it stays under 1 just above the plasmon, is looked for only where the plasmon lies under 5 eV.", "At 633 nm, depending on the polarisation, it reflects 55% along a, 59% along b and 55% along c, a contrast of 4 points.", "The absorption of a small sphere of it in water has no strong, clear peak between 0.5 and 5 eV, but rises to 81 μm² per μm³ by 5 eV. The sphere's plasmon needs ε₁ near −3.5 and a small ε₂.", "From 4.88 eV to 5.82 eV, ε₁ is negative for one polarisation and positive for another, and that is the widest of several such stretches. But to count as hyperbolic it has to be larger in size than ε₂ in both, and no such range is 0.05 eV wide. Within that stretch it comes nearest at 5.56 eV, where ε is −1.3 + 6.2i along a, 1.1 + 5.0i along b and −1.2 + 5.4i along c."]}, "run_times": {"this_property": ["r²SCAN single point with independent-particle optics (8 atoms, 336 k-points, 168-point k-mesh for the optics, 146 bands, k·p interpolation between the k-points): 2.0 min on 4 vCPUs (AMD EPYC)."]}}